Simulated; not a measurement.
{"formula": "Ca2PbI6", "space_group": "R-3m", "property": "relaxed structure and formation energy", "method": {"name": "r²SCAN+rVV10", "program": "dft", "known_error": "On layered crystals in our tests, it missed measured formation enthalpies by 0.08 eV per atom and volumes by 1.9% on average. Its competing phases and elements may have used any of our builds. Put on one zero, their energies agreed within 0.13 meV per atom in nine of ten, but about one magnetic run in fifty ended in another state."}, "notes": ["A learned potential took the relaxation's first steps, and DFT finished it. No distortion of lower symmetry was looked for, except any that an order of spins or orbitals brings, so the crystal may be unstable against one.", "The values with spin–orbit coupling rest on a further run, with no atom moved. All the others leave it out. In our tests on four compounds of Pb, formation energies lay 0.12 eV per atom below measured enthalpies on average without the coupling, and 0.03 below with it.", "The hull is built from a list of measured and predicted phases of these elements, in the same method. Most of those were relaxed by a learned potential and then loosely by DFT, which in a few left the potential's cell as it was.", "Without spin–orbit coupling, which lowers free atoms of Tl, Pb, Bi and Po, the cohesive energy is too high.", "A label such as I1 counts that element's sites, in the structure's order.", "Through its 6 I, Ca shares edges with 6 Ca. Through its 6 I, Pb shares edges with 6 Pb.", "The formation energy is relative to fcc Ca, fcc Pb and solid I₂.", "Without spin–orbit coupling, the gap in r²SCAN+rVV10 of a halide of Tl or Pb is typically about 10% too narrow.", "With spin–orbit coupling a gap in r²SCAN+rVV10 is usually too narrow, so it needn't be nearer the real one than the gap without."], "values": {"formation_energy_eV_per_atom": -1.476, "energy_above_hull_meV_per_atom": 1, "cohesive_energy_eV_per_atom": 3.28, "band_gap_eV": 2.94, "gap_is_direct": false, "least_direct_gap_eV": 2.96, "density_g_per_cm3": 4.72, "volume_Å3_per_atom": 40.98, "magnetic_order": "none", "formation_energy_with_spin_orbit_eV_per_atom": -1.434, "band_gap_with_spin_orbit_eV": 2.03, "least_direct_gap_with_spin_orbit_eV": 2.03, "dimensions_of_bonding": 2, "is_polar": false, "nearest_neighbours_Å": {"Ca–I": 3.14, "Pb–I": 3.23}, "neighbours": {"Ca": "6 I at 3.14 Å [CaI₆ octahedron]", "Pb": "6 I at 3.23 Å [PbI₆ octahedron]", "I1": "3 Ca at 3.14 Å", "I2": "3 Ca at 3.14 Å", "I3": "3 Pb at 3.23 Å"}, "lowest_mixture_of_other_formulas": [{"formula": "CaI2", "space_group": "P-3m1", "share_of_atoms": 0.667, "formation_energy_eV_per_atom": -1.849, "structure_is_from": "the Materials Project"}, {"formula": "PbI2", "space_group": "P6_3mc", "share_of_atoms": 0.333, "formation_energy_eV_per_atom": -0.732, "structure_is_from": "the Materials Project"}], "energy_above_that_mixture_meV_per_atom": 1}, "structure": {"cell": {"a": 4.496, "c": 63.198}, "sites": [["Ca", "6c", 0, 0, 0.4451], ["Pb", "3a", 0, 0, 0], ["I", "6c", 0, 0, 0.0839], ["I", "6c", 0, 0, 0.1937], ["I", "6c", 0, 0, 0.303]], "relaxed_in": "r²SCAN+rVV10", "before_relaxation": {"source": "a calculated one, made by putting other elements into a structure from the Materials Project or the Crystallography Open Database and relaxing it with the learned potential PET-OMat", "space_group": "R-3m", "cell": {"a": 4.592, "c": 67.182}, "sites": [["Ca", "6c", 0, 0, 0.4446], ["Pb", "3a", 0, 0, 0], ["I", "6c", 0, 0, 0.0854], ["I", "6c", 0, 0, 0.1961], ["I", "6c", 0, 0, 0.3051]]}}, "notes_on_the_results": {"notes": ["The strongest bonds, judged by their lengths, form layers, and the shortest contact between those is I–I at 4.27 Å.", "Another structure of this formula, one from Alexandria in space group P-31m, lies 2 meV per atom below the crystal, which counts as a tie, and has nearly the same volume.", "No moments survive from a start with parallel spins.", "The band gap is indirect, from a point near k = (0.07, 0.07, 1.5) to the zone-boundary point k = (0, 0, 1.5). At their nearest, the two edges' k-points lie 0.20 Å⁻¹ apart. The least direct gap lies at the zone-boundary point k = (0, 0, 1.5). Here k is in the reciprocal axes of the conventional cell."]}, "run_times": {"relaxation_and_ground_state": ["r²SCAN+rVV10 single point, 2 runs (9 atoms, 25 k-points): 5 s and 12 s (spin-polarised) on 4 vCPUs (AMD EPYC).", "r²SCAN+rVV10 relaxation, 2 runs (9 atoms): 12 s (25 k-points, 7 steps) and 25 s (169 k-points, 2 steps) on 4 vCPUs (Intel Xeon).", "r²SCAN+rVV10 single point with band energies, 3 runs (9 atoms, 25 k-points): from 12 s (bands at 30 k-points) to 24 s (bands at 36 k-points) on 4 vCPUs, summing to 51 s.", "r²SCAN+rVV10+SOC single point with band energies (9 atoms, 25 k-points, bands at 10 k-points): 20 s on 4 vCPUs (AMD EPYC 9R45).", "r²SCAN+rVV10+SOC single point with band energies (9 atoms, 25 k-points, with a search for the band edges over many further k-points): 13 s on 16 vCPUs (Intel Xeon 6975P-C).", "Together these used 12 vCPU-minutes."]}}